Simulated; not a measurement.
{"formula": "Ga2SbTe4", "space_group": "P4/nnc", "property": "spin–orbit splittings at the band edges", "method": {"name": "r²SCAN with spin–orbit coupling", "program": "dft", "known_error": "In our tests on 11 semiconductors with no atom heavier than tellurium, r²SCAN's split-off energies were typically 5% under the measured ones (in Carrier and Wei, arXiv:cond-mat/0403409), while its gaps are usually too narrow, and its spin splittings have had only one test against measurement (Sakano et al., arXiv:1205.3005)."}, "notes": ["The bands, and so the gap, were made self-consistent with spin–orbit coupling, with no atom moved.", "The crystal has an inversion, which with time reversal keeps every level twofold, so no band's spins are split.", "Coordinates of k are in the reciprocal axes of the conventional cell.", "The remaining notes are on the crystal's structure and ground state.", "Without spin–orbit coupling, a narrow gap in r²SCAN+rVV10 of a compound of Sb, Te, Hg or Tl can be too wide as well as too narrow."], "structure": {"origin_choice": 2, "cell": {"a": 8.197, "c": 13.429}, "sites": [["Ga", "4c", 0.25, 0.75, 0.75], ["Ga", "4d", 0.25, 0.75, 0], ["Sb", "4e", 0.25, 0.25, 0.1361], ["Te", "16k", 0.0677, 0.5817, 0.126]], "relaxed_in": "r²SCAN+rVV10", "starting_structure": "a guess, made by putting other elements into another crystal's structure, and relaxing or resizing it with learned potentials"}, "values": {"r²SCAN_gap_without_the_coupling_eV": 0.96, "r²SCAN_gap_with_the_coupling_eV": 0.89, "valence_top_at": "near k = (0.5, 0.5, 0.21)", "conduction_bottom_at": "A", "valence_spin_splitting_meV": 0, "valence_spin_splitting_coefficient_α_eV_Å": 0, "conduction_spin_splitting_meV": 0, "conduction_spin_splitting_coefficient_α_eV_Å": 0}, "ground_state": {"method": "r²SCAN+rVV10", "program": "dft", "energy_above_hull_meV_per_atom": 3, "magnetic_order": "none"}, "notes_on_the_results": {"notes": ["Without the coupling, neither edge is a threefold level that lies clear of the other bands, so no split-off energy is given."]}, "run_times": {"this_property": ["r²SCAN single point (28 atoms, 18 k-points): 27 s on 4 vCPUs (Intel Xeon).", "r²SCAN single point (28 atoms, 75 k-points): 8 s on 16 vCPUs (AMD EPYC).", "r²SCAN single point with band energies, 4 runs (28 atoms, 18 k-points): from 11 s (bands at 12 k-points) to 67 s (bands at 46 k-points) on 16 vCPUs, summing to 2.2 min.", "r²SCAN+SOC single point with band energies (28 atoms, 18 k-points, with a search for the band edges over many further k-points): 32 s on 16 vCPUs (AMD EPYC).", "Together these used 47 vCPU-minutes."]}}